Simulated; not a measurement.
{"formula": "CoSc2RhTe2", "space_group": "Pm", "property": "magnetic ground state among collinear orders", "method": {"name": "r²SCAN", "program": "dft", "known_error": "On insulators without a U in our tests, it told rightly whether a magnet has a net moment or is an antiferromagnet in 124 of 135, missed measured ordered moments by 0.4 μB on average, and gave an order to 9 of 22 that really have none. Its competing phases and elements may have used any of our builds. Put on one zero, their energies agreed within 0.13 meV per atom in nine of ten, but about one magnetic run in fifty ended in another state."}, "notes": ["The values leave out spin–orbit coupling.", "r²SCAN puts the magnetic metals Cr, Fe and Co too low in energy beside many of their compounds, so this crystal's energy above the hull may be too high."], "caution": "Some of these results are doubtful; see the notes after them.", "values": {"magnetic_order": "none", "kind_of_order_is_decided_in_this_method": true, "net_moment_μB_per_formula_unit": 0.0}, "structure": {"cell": {"a": 7.545, "b": 4.344, "c": 14.44, "beta": 99.85}, "sites": [["Co", "1a", 0, 0, 0], ["Co", "1a", 0.2456, 0, 0.7496], ["Co", "1a", 0.4984, 0, 0.5032], ["Co", "1b", -0.0007, 0.5, 0.5043], ["Sc", "1a", 0.1848, 0, 0.5648], ["Sc", "1a", 0.4386, 0, 0.3209], ["Sc", "1a", 0.6911, 0, 0.0628], ["Sc", "1a", 0.9392, 0, 0.813], ["Sc", "1b", 0.1843, 0.5, 0.0623], ["Sc", "1b", 0.4306, 0.5, 0.811], ["Sc", "1b", 0.6854, 0.5, 0.5632], ["Sc", "1b", 0.9398, 0.5, 0.3207], ["Rh", "1a", 0.7529, 0, 0.2562], ["Rh", "1b", 0.2496, 0.5, 0.2556], ["Rh", "1b", 0.4991, 0.5, 0.9991], ["Rh", "1b", 0.7489, 0.5, 0.7506], ["Te", "1a", 0.0611, 0, 0.1839], ["Te", "1a", 0.3008, 0, 0.9336], ["Te", "1a", 0.5496, 0, 0.6859], ["Te", "1a", 0.8141, 0, 0.447], ["Te", "1b", 0.068, 0.5, 0.687], ["Te", "1b", 0.3129, 0.5, 0.4464], ["Te", "1b", 0.5622, 0.5, 0.1898], ["Te", "1b", 0.8223, 0.5, 0.9409]], "relaxed_in": "r²SCAN", "starting_structure": "a calculated one from the Open Quantum Materials Database"}, "ground_state": {"method": "r²SCAN", "program": "dft", "energy_above_hull_meV_per_atom": 107}, "notes_on_the_results": {"notes": ["No moments survive from a start with parallel spins.", "Without spin–orbit coupling, a narrow gap in r²SCAN of a compound of Sb, Te, Hg or Tl can be too wide as well as too narrow."]}}